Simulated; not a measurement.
{"formula": "RbRaVS4", "space_group": "P2_1/m", "property": "refractive index and optical absorption", "method": {"name": "r²SCAN+rVV10 by independent particles, moved to HSE06's gap, without excitons, local fields, phonons or spin–orbit coupling", "program": "dft", "known_error": "In our tests on 54 crystals with direct gaps over 1.2 eV, it missed the refractive index measured below the gap by 3% on average, while Abbe numbers were about a quarter too high, and absorption near the edge was often only half the measured."}, "notes": ["The onsets share the error of HSE06's gap. We have no test on such crystals, and in our tests on other compounds of early transition metals HSE06 was usually wider than the measured gap, mostly an edge of absorption, by 0.4 to 1.0 eV.", "Coordinates of k are in the reciprocal axes of the conventional cell.", "The remaining notes are on the crystal's structure and ground state.", "Nearly all the compounds of Ra from which the hull is built are copies of like elements' compounds, so a missing competing phase is likelier than usual.", "The gap in r²SCAN+rVV10 is typically 20 to 30% too narrow, by our tests."], "structure": {"cell": {"a": 6.777, "b": 6.811, "c": 9.354, "beta": 108.96}, "sites": [["Rb", "2e", 0.1686, 0.25, 0.4115], ["Ra", "2e", 0.2804, 0.25, 0.9687], ["V", "2e", 0.6739, 0.25, 0.7796], ["S", "2e", 0.829, 0.25, 0.0247], ["S", "2e", 0.8935, 0.25, 0.66], ["S", "4f", 0.5239, 0.0009, 0.2757]], "relaxed_in": "r²SCAN+rVV10", "starting_structure": "a guess, made by putting other elements into another crystal's structure, with its cell estimated from like compounds, by learned potentials and a fit to DFT's volumes"}, "values": {"refractive_index_at_long_wavelengths": 2.27, "electronic_permittivity": 5.14, "refractive_index_at_589_nm": 2.48, "refractive_index_at_589_nm_by_polarisation": {"at 32° from c": 2.37, "at 13° from a": 2.52, "along b": 2.54}, "birefringence_at_long_wavelengths": 0.105, "birefringence_at_589_nm": 0.166, "abbe_number": null, "onset_of_direct_absorption_at_1_per_μm_eV": 2.71, "onset_above_band_gap_eV": 0.15, "onset_of_direct_absorption_at_10_per_μm_eV": 2.93, "direct_absorption_at_589_nm_per_μm": 0, "efficiency_of_an_ideal_solar_cell_0.5_μm_thick_by_direct_absorption_percent": 8.1}, "ground_state": {"method": "r²SCAN+rVV10", "program": "dft", "energy_above_hull_meV_per_atom": 0, "magnetic_order": "none"}, "notes_on_the_results": {"notes": ["Every transition is moved up by 0.73 eV, which makes the least direct gap 2.63 eV, as in HSE06. The band gap in HSE06 is 2.56 eV, and without phonons nothing is absorbed between the two.", "The transition across r²SCAN+rVV10's least direct gap, at a point near k = (0.28, 0, −0.07), is forbidden or nearly so: its Kane energy 2|p|²/m is under 0.01 eV. The first transition at that point whose mean Kane energy is 1 eV or more lies 2.89 eV higher.", "Some polarisation reaches 1 per μm at 2.68 eV, and at 2.91 eV all of them do, a spread of 0.23 eV. The first polarisation lies along b and the last at 49° from c, 90° apart.", "Up to 10 eV, the mean ε₂, smoothed by 0.1 eV, has peaks of 4.5 at 3.4 eV, 6.5 at 4.3 eV, 4.7 at 5.8 eV and 4.4 at 8.8 eV.", "The mean index rises by 0.2564 from 656 to 486 nm, for an Abbe number of 5.8, which doesn't count, since the crystal absorbs at or near those wavelengths.", "Sunlight (AM1.5G) offers 5.5 mA/cm² above the band gap of 2.56 eV, of which a film 500 nm thick on a mirror, with no reflection at its front, absorbs 3.9 by direct transitions. With only the radiative loss of a perfect absorber with that gap, a film's efficiency would be 8.1%."]}, "run_times": {"this_property": ["HSE06 single point with band energies (14 atoms, 24 k-points, bands at 6 k-points): 22 s on 32 vCPUs (Intel Xeon).", "r²SCAN+rVV10 single point with independent-particle optics, 2 runs (14 atoms, 48 k-points): 83 s (1 k-point for the optics, 47 empty bands) and 15 min (93 empty bands, k·p interpolation between the k-points) on 4 vCPUs (Intel Xeon).", "Together these used 77 vCPU-minutes."]}}